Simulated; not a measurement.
{"formula": "TaCoRuIn", "space_group": "F-43m", "property": "optical response and colour of a metal", "method": {"name": "r²SCAN", "program": "dft", "known_error": "In our tests on 21 metals, its reflectance near 633 nm missed the measured one by 4 percentage points in the median, but by 19 to 28 in copper, TiN and AuAl₂, and in an earlier test by 38 in VN."}, "notes": ["The spectrum is that of independent particles, without local fields or spin–orbit coupling. The free electrons' damping isn't calculated, but taken as 0.1 eV. The transitions between bands are smeared by 0.1 eV, and their lifetimes, which would smooth peaks and dips, are left out.", "A reflectance is a flat surface's at normal incidence, and the colour is that of its mirror reflection in daylight. They and ε are means over polarisations. The film is free-standing and has that mean ε, and the sunlight is AM1.5G. The sphere is far smaller than the wavelength, and a value for a range is a mean over photon energy.", "These are the figures of the magnetic order that is given, and can change much with that order. The plasma energy and colour can be far off if the moments are false. Its magnetic order, with its orbitals, has less symmetry than the structure, and so adds to any difference between polarisations. Domains, or warmth, would average that part out.", "The lowest plasmon is taken as the first energy at which ε₁ rises through zero with an ε₂ under 2, or under 5 if that zero is sharp. The strongest peak of energy loss can lie far higher. Over 8 eV ε₁ often grazes zero, so the plasmon can be many eV wide, and another zero could have counted. Its energy hasn't been tested against measurement.", "The remaining notes are on the crystal's structure and ground state.", "r²SCAN puts the magnetic metals Cr, Fe and Co too low in energy beside many of their compounds, so one that has been made can seem unstable, most of all where that element is among its competing phases.", "r²SCAN can give a metal moments that are too large, or that the real one lacks, and can choose the wrong order."], "structure": {"cell": {"a": 6.257}, "sites": [["Ta", "4a", 0, 0, 0], ["Co", "4c", 0.25, 0.25, 0.25], ["Ru", "4d", 0.75, 0.75, 0.75], ["In", "4b", 0.5, 0.5, 0.5]], "relaxed_in": "r²SCAN", "starting_structure": "a calculated one from the Open Quantum Materials Database"}, "values": {"unscreened_plasma_energy_of_free_electrons_eV": 2.89, "polarisation_of_plasmon_and_onset": "in the direction in which the crystal conducts best", "lowest_plasmon_eV": 14.9, "interband_onset_eV": null, "reflectance_percent": {"450 nm": 51, "550 nm": 52, "633 nm": 48, "650 nm": 47}, "permittivity_at_633_nm": {"ε1": 20, "ε2": 17}, "interband_ε2": {"0.5 eV": 31, "0.75 eV": 20, "1 eV": 11, "1.25 eV": 17, "1.5 eV": 17, "2 eV": 17, "3 eV": 31, "5 eV": 10}, "colour_CIELAB": {"L*": 76, "a*": -2, "b*": -1, "C*": 2}, "sunlight_absorbed_by_an_opaque_piece_percent": 50, "daylight_through_a_10_nm_film_percent": 18, "width_of_hyperbolic_range_eV": null, "absorption_of_a_small_sphere_in_water_um2_per_um3": {"400 to 700 nm": 6.5, "700 to 1350 nm": 3.4}, "mean_interband_ε2_from_800_to_2500_nm": 18}, "ground_state": {"method": "r²SCAN", "program": "dft", "energy_above_hull_meV_per_atom": 58, "magnetic_order": "antiferromagnetic"}, "notes_on_the_results": {"notes": ["The free electrons' plasma energy is 2.89 eV (3.0 along a, 3.0 along b and 2.6 along c). The plasmon is given for light polarised in the direction in which the crystal conducts best. That polarisation's ε₁ first rises through zero at 0.72 eV, but with an ε₂ of 24 that is too damped to count as a plasmon. The lowest zero that is sharp, or has little loss, is the plasmon at 14.90 eV.", "Up to 8 eV, the mean ε₂ of the transitions between bands has a local peak of 31 at 3.2 eV. For light polarised in the direction in which the crystal conducts best, the ε₂ of the transitions between bands is already over 1 at 0.3 eV, the lowest energy that is looked at, so no onset is given. A clear window, in which it stays under 1 just above the plasmon, is looked for only where the plasmon lies under 5 eV.", "At 633 nm, depending on the polarisation, the reflectance runs from 47 to 49%, a contrast of 2 points.", "Between 0.5 and 5 eV, a small sphere of it in water absorbs with its most prominent peak at 0.88 eV, where its cross-section for each volume is 4.0 μm² per μm³ and ε is 6.1 + 16i for the polarisation that absorbs most. By 5 eV that cross-section has risen further, to 54. The sphere's plasmon needs ε₁ near −3.5 and a small ε₂.", "From 0.44 eV to 0.71 eV, ε₁ is negative for one polarisation and positive for another, and that is the widest of several such stretches. But to count as hyperbolic it has to be larger in size than ε₂ in both, and no such range is 0.05 eV wide. Within that stretch it comes nearest at 0.55 eV, where ε is −4.8 + 37i along a and 4.2 + 32i along c.", "The order of its spins splits polarisations that the structure makes alike, so its contrast between polarisations and any hyperbolic range may owe something to that order, and aren't given as values."]}, "run_times": {"this_property": ["r²SCAN single point with independent-particle optics (8 atoms, 720 k-points, 180-point k-mesh for the optics, 128 bands, k·p interpolation between the k-points, spin-polarised): 5.0 min on 4 vCPUs (Intel Xeon)."]}}